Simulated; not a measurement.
{"formula": "K2Sr(SeO4)2", "space_group": "R-3m", "property": "refractive index and optical absorption", "method": {"name": "r²SCAN by independent particles, moved to HSE06's gap, without excitons, local fields, phonons or spin–orbit coupling", "program": "dft", "known_error": "In our tests on 54 crystals with direct gaps over 1.2 eV, it missed the refractive index measured below the gap by 3% on average, while Abbe numbers were about a quarter too high, and absorption near the edge was often only half the measured."}, "notes": ["The onsets share the error of HSE06's gap. In our tests on 19 crystals other than halides to which it gave over 6 eV, HSE06 missed the measured gap, mostly an edge of absorption, by 0.65 eV on average, and was usually too narrow.", "The remaining notes are on the crystal's structure and ground state.", "The gap in r²SCAN is typically 20 to 30% too narrow, by our tests."], "values": {"refractive_index_at_long_wavelengths": 1.67, "electronic_permittivity": 2.78, "refractive_index_at_589_nm": 1.68, "birefringence_at_long_wavelengths": 0.003, "birefringence_at_589_nm": 0.004, "abbe_number": 61, "onset_of_direct_absorption_at_1_per_μm_eV": 6.7, "onset_above_band_gap_eV": 0.65, "onset_of_direct_absorption_at_10_per_μm_eV": 7.11, "direct_absorption_at_589_nm_per_μm": 0, "efficiency_of_an_ideal_solar_cell_0.5_μm_thick_by_direct_absorption_percent": 0.0}, "structure": {"cell": {"a": 5.673, "c": 21.152}, "sites": [["K", "6c", 0, 0, 0.1992], ["Sr", "3a", 0, 0, 0], ["Se", "6c", 0, 0, 0.4012], ["O", "6c", 0, 0, 0.3236], ["O", "18h", 0.1586, 0.8414, 0.5733]], "relaxed_in": "r²SCAN", "starting_structure": "a calculated one, made by putting other elements into a structure from the Materials Project or the Crystallography Open Database and relaxing it with the learned potential PET-OMat"}, "ground_state": {"method": "r²SCAN", "program": "dft", "energy_above_hull_meV_per_atom": 0, "magnetic_order": "none"}, "notes_on_the_results": {"notes": ["Every transition is moved up by 1.29 eV, which makes the least direct gap 6.05 eV, as in HSE06. That is also its band gap.", "The transition across r²SCAN's least direct gap, at Γ, is forbidden or nearly so: its Kane energy 2|p|²/m is under 0.01 eV. The first transition at that point whose mean Kane energy is 1 eV or more lies 0.79 eV higher.", "Direct absorption that is under 1 per μm, but can still matter in a thick piece, begins at the least direct gap of 6.05 eV.", "Some polarisation reaches 1 per μm at 6.59 eV, and at 6.92 eV all of them do, a spread of 0.33 eV. By axis, it is first reached at 6.59 eV across c and 6.92 eV along c.", "Up to 13 eV, the mean ε₂, smoothed by 0.1 eV, has peaks of 2.5 at 8.6 eV, 3.6 at 10.1 eV, 3.0 at 10.6 eV and 4.4 at 12.3 eV."]}, "run_times": {"this_property": ["HSE06 single point with band energies (13 atoms, 36 k-points, bands at 2 k-points): 15 s on 16 vCPUs (AMD EPYC).", "r²SCAN single point with independent-particle optics (13 atoms, 108 k-points, 101 bands, k·p interpolation between the k-points): 25 s on 4 vCPUs (AMD EPYC).", "r²SCAN single point with independent-particle optics (13 atoms, 108 k-points, 1 k-point for the optics, 31 empty bands): 16 s on 4 vCPUs (Intel Xeon).", "Together these used 6.7 vCPU-minutes."]}}